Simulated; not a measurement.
{"formula": "C4H9CdCl3N2O", "space_group": "P2_1/c", "property": "relaxed structure and formation energy", "method": {"name": "r²SCAN+rVV10", "program": "dft", "known_error": "On molecular and organic crystals with hydrogen in our tests, none with a Hubbard U, it put 14 formation energies 0.1 eV per atom below their measured enthalpies, and made volumes 5% too small, on average. Its competing phases and elements may have used any of our builds. Put on one zero, their energies agreed within 0.13 meV per atom in nine of ten, but about one magnetic run in fifty ended in another state."}, "notes": ["The hull is built from a list of measured and predicted phases of these elements, in the same method. Most of those were relaxed by a learned potential and then loosely by DFT, which in a few left the potential's cell as it was.", "The formation energy leaves out zero-point energy, which matters with so much hydrogen, and in our tests those of compounds rich in N–H bonds lay 0.06 to 0.19 eV per atom below their measured enthalpies.", "An organic compound can lie far above the hull and still keep, since its bonds change only over high barriers.", "The groups are judged by their atoms' distances, and leave out bonds to metals.", "A label such as N1 counts that element's sites, in the structure's order.", "The formation energy is relative to N₂ molecules, H₂ molecules, hcp Cd, graphite, O₂ molecules and Cl₂ molecules.", "Our list of phases has no other structure of this formula, so none was compared.", "The gap in r²SCAN+rVV10 is typically 20 to 30% too narrow, by our tests."], "structure": {"cell": {"a": 8.979, "b": 14.463, "c": 7.366, "beta": 94.38}, "sites": [["N", "4e", 0.0583, 0.0501, 0.2074], ["N", "4e", 0.1462, 0.0191, 0.7473], ["H", "4e", 0.0242, 0.6437, 0.9484], ["H", "4e", 0.0331, 0.6751, 0.4119], ["H", "4e", 0.1128, 0.6562, 0.7434], ["H", "4e", 0.1708, 0.0621, 0.2032], ["H", "4e", 0.1945, 0.585, 0.9168], ["H", "4e", 0.2224, 0.0662, 0.7067], ["H", "4e", 0.2999, 0.5846, 0.3554], ["H", "4e", 0.4076, 0.0863, 0.4891], ["H", "4e", 0.4765, 0.0624, 0.6854], ["Cd", "4e", 0.4201, 0.2364, 0.1574], ["C", "4e", 0.0023, 0.5276, 0.7729], ["C", "4e", 0.0554, 0.6085, 0.355], ["C", "4e", 0.088, 0.6074, 0.8502], ["C", "4e", 0.1852, 0.5645, 0.3265], ["O", "4e", 0.4008, 0.1005, 0.6186], ["Cl", "4e", 0.2112, 0.2411, 0.89], ["Cl", "4e", 0.3787, 0.7376, 0.5783], ["Cl", "4e", 0.406, 0.0568, 0.2002]], "relaxed_in": "r²SCAN+rVV10", "before_relaxation": {"source": "a measured one from the Crystallography Open Database", "space_group": "P2_1/c", "cell": {"a": 9.048, "b": 14.922, "c": 7.471, "beta": 94.17}, "sites": [["N", "4e", 0.0572, 0.0493, 0.2218], ["N", "4e", 0.1398, 0.0252, 0.7626], ["H", "4e", 0.0357, 0.6456, 0.9018], ["H", "4e", 0.05, 0.6637, 0.3718], ["H", "4e", 0.1219, 0.6433, 0.7272], ["H", "4e", 0.1492, 0.0643, 0.2283], ["H", "4e", 0.1819, 0.5895, 0.8975], ["H", "4e", 0.2, 0.0682, 0.7437], ["H", "4e", 0.2776, 0.578, 0.354], ["H", "4e", 0.4078, 0.0899, 0.5323], ["H", "4e", 0.477, 0.0793, 0.7022], ["Cd", "4e", 0.4218, 0.2354, 0.1766], ["C", "4e", 0.007, 0.5303, 0.7644], ["C", "4e", 0.0576, 0.6046, 0.3341], ["C", "4e", 0.0943, 0.6091, 0.8283], ["C", "4e", 0.1815, 0.558, 0.3245], ["O", "4e", 0.4056, 0.1047, 0.642], ["Cl", "4e", 0.2153, 0.2426, 0.9105], ["Cl", "4e", 0.3819, 0.7377, 0.5604], ["Cl", "4e", 0.4056, 0.0632, 0.2149]]}}, "values": {"formation_energy_eV_per_atom": -0.57, "energy_above_hull_meV_per_atom": 119, "cohesive_energy_eV_per_atom": 4.05, "band_gap_eV": 4.64, "gap_is_direct": false, "least_direct_gap_eV": 4.73, "density_g_per_cm3": 2.23, "volume_Å3_per_atom": 11.92, "magnetic_order": "none", "covalent_groups_of_non_metals_per_formula_unit": {"C4H7N2": 1, "H2O": 1}, "dimensions_of_bonding": 1, "is_polar": false, "nearest_neighbours_Å": {"H–O": 0.98, "N–H": 1.03, "H–C": 1.08, "N–C": 1.34, "H–Cl": 2.12, "Cd–O": 2.38, "Cd–Cl": 2.58}, "neighbours": {"N1 and N2": "1 H at 1.03 Å and 2 C at 1.34 to 1.38 Å (C–N–C 110°)", "H1, H2, H3, H5 and H7": "1 C at 1.08 to 1.09 Å", "H4": "1 N at 1.03 Å, facing 1 Cl at 2.12 Å (N–H···Cl 168°)", "H6": "1 N at 1.03 Å, facing 1 O at 1.84 Å (N–H···O 154°)", "H8 and H9": "1 O at 0.98 Å, facing 1 Cl at 2.16 to 2.17 Å (O–H···Cl 161 to 176°)", "Cd": "1 O at 2.38 Å and 5 Cl at 2.58 to 2.66 Å [CdOCl₅ octahedron, angles 81 to 97°]", "C1": "2 N at 1.34 Å (106° apart) and 1 C at 1.48 Å", "C2 and C4": "1 H at 1.08 Å, 1 C at 1.36 Å and 1 N at 1.38 Å (C–C–N 107°)", "C3": "3 H at 1.09 Å and 1 C at 1.48 Å", "O": "2 H at 0.98 Å (106° apart) and 1 Cd at 2.38 Å", "Cl1 and Cl2": "2 Cd at 2.58 to 2.66 Å (89 to 91° apart)", "Cl3": "3 H (1 at 2.12, 1 at 2.16 and 1 at 2.17 Å) (bonded to other atoms) and 1 Cd at 2.62 Å"}, "shortest_distances_of_other_pairs_Å": {"Cd–Cd": 3.7}, "lowest_mixture_of_other_formulas": [{"formula": "NH4Cl", "space_group": "P-43m", "share_of_atoms": 0.6, "formation_energy_eV_per_atom": -0.706, "structure_is_from": "the Materials Project"}, {"formula": "Cd(OH)Cl", "space_group": "P6_3mc", "share_of_atoms": 0.2, "formation_energy_eV_per_atom": -1.329, "structure_is_from": "the Materials Project"}, {"formula": "C", "share_of_atoms": 0.2}], "energy_above_that_mixture_meV_per_atom": 119}, "measured": ["Measured at an unlisted temperature: a = 9.048 Å, b = 14.922 Å, c = 7.471 Å and β = 94.17° (Zhu, Acta Crystallographica E, 2011; COD 2232485). The relaxed volume is 5.2% smaller. In the measured cell, the relaxed fractional coordinates put every atom but H within 0.19 Å of its measured place, and every H within 0.39 Å. A measured place of H is often rough, above all where it was found with X-rays, which hardly see H and put it too near the atom that it is bonded to.", "Measured: volume 12.58 Å³/atom (293 K, diffraction)."], "notes_on_the_results": {"notes": ["DFT reaches this structure both by itself and after a learned potential has taken the relaxation's first steps. No distortion of lower symmetry was looked for, except any that an order of spins or orbitals brings, so the crystal may be unstable against one.", "Its volume ends 5% smaller than in the measured structure from which it began. The calculation leaves out thermal and zero-point expansion.", "Through its 1 O and 5 Cl, Cd shares edges with 2 Cd. That count leaves out N and C.", "The strongest bonds, judged by their lengths, form chains and separate C₄H₇N₂ groups, and the shortest contact between those is H–O at 1.84 Å. Between atoms other than H it is N–O at 2.80 Å.", "No moments survive from a start with parallel spins.", "The band gap is indirect, from the zone-boundary point k = (0.5, 0.5, −0.5) to Γ. The least direct gap lies at Γ. Here k is in the reciprocal axes of the conventional cell."]}, "run_times": {"relaxation_and_ground_state": ["The learned potential PET-MAD, first guess at the structure, which DFT may not use (80 atoms): 49 s on 4 vCPUs (AMD EPYC).", "r²SCAN+rVV10 single point, 2 runs (80 atoms, 12 k-points, spin-polarised): 22 s each on 16 vCPUs (AMD EPYC).", "r²SCAN+rVV10 relaxation, 3 runs (80 atoms): from 24 s (40 k-points, 2 steps) to 49 s (12 k-points, 12 steps) on 16 vCPUs (AMD EPYC), summing to 1.7 min.", "r²SCAN+rVV10 single point with band energies, 2 runs (80 atoms, 12 k-points): 24 s (bands at 20 k-points) and 47 s (bands at 49 k-points) on 16 vCPUs (AMD EPYC).", "Together these used 61 vCPU-minutes."]}}